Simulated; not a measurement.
{"formula": "Ti2RhGe2", "space_group": "P4/mbm", "property": "Bader charges", "method": {"name": "r²SCAN, with Bader's analysis of the density", "program": "our DFT code", "known_error": "In our tests on over 100 crystals, our DFT code's and VASP's mean charges of an element differed by 0.01 e in the median, and by about 0.3 e at most, in perchlorates, where our DFT code's match a calculation with all the electrons."}, "notes": ["A Bader charge is not an oxidation state: in a salt it's usually smaller, and in an alloy it also counts how the atoms share the space.", "Our own script averages the atoms' charges, and gives any maximum of the density on a bond between two like atoms of a non-metal or metalloid to those atoms.", "Electrons between the atoms, as in an electride, count as an atom's unless the density has a maximum there."], "structure": {"cell": {"a": 6.293, "c": 3.907}, "sites": [["Ti", "4g", 0.1629, 0.6629, 0], ["Rh", "2b", 0, 0, 0.5], ["Ge", "4h", 0.3596, 0.8596, 0.5]], "relaxed_in": "r²SCAN", "starting_structure": "a calculated one from the Alexandria database"}, "values": {"mean_charges_e": {"Ti": 1.34, "Rh": -1.02, "Ge": -0.83}, "mean_basin_volumes_Å3": {"Ti": 10.9, "Rh": 20.3, "Ge": 17.6}}, "ground_state": {"method": "r²SCAN", "program": "our DFT code", "energy_above_hull_meV_per_atom": 49, "magnetic_order": "none"}, "run_times": {"this_property": ["Our DFT code, r²SCAN single point with Bader charges (10 atoms, 576 k-points): 34 s on 4 vCPUs (AMD EPYC)."]}}